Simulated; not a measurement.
{"formula": "Nb2Rh3Pt3", "space_group": "Pmmm", "property": "Bader charges", "method": {"name": "r²SCAN, with Bader's analysis of the density", "program": "our DFT code", "known_error": "In our tests on over 100 crystals, our DFT code's and VASP's mean charges of an element differed by 0.01 e in the median, and by about 0.3 e at most, in perchlorates, where our DFT code's match a calculation with all the electrons."}, "notes": ["Sites are numbered by element in the order of the structure's list, and are given only where an element's atoms differ by 0.05 e or more.", "A Bader charge is not an oxidation state: in a salt it's usually smaller, and in an alloy it also counts how the atoms share the space.", "Our own script averages the atoms' charges, and gives any maximum of the density on a bond between two like atoms of a non-metal or metalloid to those atoms.", "Electrons between the atoms, as in an electride, count as an atom's unless the density has a maximum there.", "The values leave out spin–orbit coupling."], "structure": {"cell": {"a": 3.919, "b": 3.966, "c": 7.73}, "sites": [["Nb", "2q", 0, 0, 0.2442], ["Rh", "1b", 0.5, 0, 0], ["Rh", "1d", 0.5, 0, 0.5], ["Rh", "1e", 0, 0.5, 0], ["Pt", "1g", 0, 0.5, 0.5], ["Pt", "2t", 0.5, 0.5, 0.2482]], "relaxed_in": "r²SCAN", "starting_structure": "a calculated one from the Alexandria database"}, "values": {"mean_charges_e": {"Nb": 1.62, "Rh": -0.35, "Pt": -0.73}, "charges_of_unlike_sites_e": {"Rh1": -0.4, "Rh2": -0.26, "Rh3": -0.39, "Pt1": -0.68, "Pt2": -0.75}, "mean_basin_volumes_Å3": {"Nb": 11.8, "Rh": 15.0, "Pt": 17.2}}, "ground_state": {"method": "r²SCAN", "program": "our DFT code", "energy_above_hull_meV_per_atom": 6, "magnetic_order": "none"}, "run_times": {"this_property": ["Our DFT code, r²SCAN single point with Bader charges (8 atoms, 800 k-points): 38 s on 4 vCPUs (AMD EPYC)."]}}